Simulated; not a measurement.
{"formula": "Cs3SrCd2Br9", "space_group": "P-3m1", "property": "effective masses", "method": {"name": "r²SCAN+rVV10 without spin–orbit coupling or phonons, as the bare bands' conductivity masses, averaged over each edge's carriers at 300 K", "program": "The DFT code and BoltzTraP2 26.3.1", "known_error": "In our tests against HSE06 with spin–orbit coupling, r²SCAN's mean masses were 8% off for the electrons of 12 semiconductors and 13% off for the holes of nine, which were mostly too light."}, "notes": ["A carrier's mass is the harmonic mean over directions.", "The distance to the next band is the least at one k-point, among the states within 0.1 eV of the edge.", "Spin–orbit coupling splits a degenerate valence top, and can make the holes' density-of-states mass lighter.", "The remaining notes are on the crystal's structure and ground state.", "The gap of a halide in r²SCAN+rVV10 is typically 25 to 35% too narrow, by our tests."], "structure": {"cell": {"a": 7.942, "c": 9.773}, "sites": [["Cs", "1a", 0, 0, 0], ["Cs", "2d", "1/3", "2/3", 0.3261], ["Sr", "1b", 0, 0, 0.5], ["Cd", "2d", "1/3", "2/3", 0.8423], ["Br", "3e", 0.5, 0, 0], ["Br", "6i", 0.1728, 0.8272, 0.6776]], "relaxed_in": "r²SCAN+rVV10", "starting_structure": "a calculated one from the Alexandria database"}, "values": {"electron_mass_mₑ": 0.3, "electron_masses_by_direction_mₑ": {"in the ab plane": 0.27, "along c": 0.39}, "electron_density_of_states_mass_mₑ": 0.3, "effective_density_of_conduction_states_at_300_K_per_cm3": 4.1e+18, "conduction_bottom_at": "Γ", "distance_to_the_next_conduction_band_eV": 2.57, "hole_mass_mₑ": 2.1, "hole_masses_by_direction_mₑ": {"in the ab plane": 2.0, "along c": 2.4}, "hole_density_of_states_mass_mₑ": 7.6, "effective_density_of_valence_states_at_300_K_per_cm3": 5.2e+20, "valence_top_at": "A", "distance_to_the_next_valence_band_eV": 0.0}, "ground_state": {"method": "r²SCAN+rVV10", "program": "dft", "energy_above_hull_meV_per_atom": 26, "magnetic_order": "none"}, "notes_on_the_results": {"notes": ["Three bands meet at the valence top, to within 5 meV."]}, "run_times": {"this_property": ["r²SCAN+rVV10 single point with band energies, 5 runs (15 atoms, 18 k-points): from 8 s (bands at 20 k-points) to 51 s (bands at 320 k-points) on 16 vCPUs, summing to 2.1 min.", "BoltzTraP2, band interpolation and Boltzmann transport (15 atoms, 12 bands, 319 irreducible k-points): 6 s on 4 vCPUs (AMD EPYC).", "Together these used 33 vCPU-minutes."]}}